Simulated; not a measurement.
{"formula": "LiSO3Br", "space_group": "C2/m", "property": "electric field gradients and quadrupole couplings", "method": {"name": "r²SCAN+rVV10", "program": "dft", "known_error": "In our tests on 74 crystals, 83 quadrupole couplings of various elements lay typically 10% from the measured ones, and within 25% four times in five, though small ones can be far off."}, "notes": ["The gradients are for atoms at rest. Vzz is the tensor's principal value of largest size. A coupling is the size of eQVzz/h, for the isotope's tabulated quadrupole moment Q (Stone, IAEA, INDC(NDS)-0833, 2021). A site's number counts its element's sites in the structure's order.", "The remaining notes are on the crystal's structure and ground state.", "The gap in r²SCAN+rVV10 is typically 20 to 30% too narrow, by our tests."], "values": {"sites": {"Li": {"Vzz_1e21_V_per_m2": 0.095, "asymmetry": 0.3, "isotope": "7Li", "quadrupole_coupling_size_MHz": 0.092, "highest_NQR_line_MHz": 0.046}, "S": {"Vzz_1e21_V_per_m2": 3.27, "asymmetry": 0.32, "isotope": "33S", "quadrupole_coupling_size_MHz": 5.49, "highest_NQR_line_MHz": 2.79}, "Br": {"Vzz_1e21_V_per_m2": 77.8, "asymmetry": 0.03, "Vzz_axis": "towards a neighbouring S", "isotope": "79Br", "quadrupole_coupling_size_MHz": 581, "highest_NQR_line_MHz": 291}, "O1": {"Vzz_1e21_V_per_m2": 13.5, "asymmetry": 0.16, "isotope": "17O", "quadrupole_coupling_size_MHz": 8.37, "highest_NQR_line_MHz": 2.5}, "O2": {"Vzz_1e21_V_per_m2": 12.9, "asymmetry": 0.27, "isotope": "17O", "quadrupole_coupling_size_MHz": 8.01, "highest_NQR_line_MHz": 2.37}}}, "structure": {"cell": {"a": 8.743, "b": 7.657, "c": 6.104, "beta": 93.07}, "sites": [["Li", "4g", 0, 0.1913, 0], ["S", "4i", 0.2931, 0, 0.2057], ["Br", "4i", 0.2751, 0, 0.5668], ["O", "4i", 0.1329, 0, 0.1203], ["O", "8j", 0.1279, 0.3405, 0.8425]], "relaxed_in": "r²SCAN+rVV10", "starting_structure": "a calculated one from the Open Quantum Materials Database"}, "ground_state": {"method": "r²SCAN+rVV10", "program": "dft", "energy_above_hull_meV_per_atom": 23, "magnetic_order": "none"}, "notes_on_the_results": {"notes": ["By Löwdin's projections, Br's p orbital along the axis of Vzz holds 1.28 electrons, and the two across it 1.95 each on average. These counts move charge from anions to cations, so they compare only between sites with like neighbours, and to about 0.03 electron. In our tests such counts followed large changes of a gradient, but not always those of about 10%."]}, "run_times": {"this_property": ["r²SCAN+rVV10 single point with electric field gradients (12 atoms, 196 k-points): 10 s on 16 vCPUs (Intel Xeon).", "r²SCAN+rVV10 single point (12 atoms, 196 k-points): 9 s on 16 vCPUs (Intel Xeon).", "Together these used 5.1 vCPU-minutes."]}}